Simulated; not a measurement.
{"property": "binding of a point defect to a dislocation", "host": "Si", "host_structure": "diamond-cubic", "dislocation": "perfect 60° dislocation", "burgers_vector": "1/2⟨110⟩, 3.85 Å long", "line": "⟨110⟩", "glide_plane": "{111}", "form": "glide set, with a 5/7 ring and its core atoms paired along the line (rings as seen along the line)", "defect": "In in place of Si", "series": ["Substitutes for Si, and its vacancy, at the perfect 60° dislocation (glide set) in Si, by defect", "In in place of Si at the dislocations of Si, by dislocation", "Substitutional In at the perfect 60° dislocation (glide set) in diamond-cubic elements, by host"], "definition": "The defect's energy in the perfect crystal less that at its best place found at the core, each over the same cell without it, so that a positive value means attraction. The defect is defined by the atoms added and removed, and may take any shape. The main value has the Fermi level at the middle of each method's own gap, and on each side the charge that HSE06 makes stable there, among those found. The cores' own bands keep their filling.", "cell": "A periodic cell of 576 atoms, 15.4 Å long along the line, has two straight dislocations of opposite sign. Each lies 18 Å from the nearest other, and the cell was strained to cancel its mean stress, except along the line. They were begun undissociated, and the cell is too small for widely split partials. One dislocation takes the defect.", "method": "Plane-wave PAW DFT in our DFT code, at 0 K, with no vibrations or spin–orbit coupling. Every run has a cutoff of 330 eV (the middle of its fade, and below the program's default for many elements) and Gaussian smearing of 0.01 eV. r²SCAN relaxed the structures, at its own lattice. The values in HSE06 and a dielectric-dependent r²SCAN hybrid (8.5% exact exchange, which is 1/ε∞ in r²SCAN) are single points on those. Each supercell's energy follows our DFT code's search for lower electronic states, magnetic ones included. The reference is a perfect supercell of 576 atoms with the same length along the line. Forces are under 0.02 eV/Å, at the k-point (¼, ¼, ¼). Charged cells have Kumagai and Oba's correction, with r²SCAN's static permittivity (a mean of 11.7), and the two cells are aligned by the potential at the atoms farthest from the cores. A charge counts only where our own test finds its carriers bound to the defect, and not spread through the cell or along a core. A carrier that only a hybrid's own relaxation would trap is missed.", "search": "At the core the learned potential PET-MAD made 79 relaxations, from unlike sites and from random leaps. At each charge of the main search another learned potential relaxed 59 starts. DFT relaxed 11 structures: the lowest of those and some sites picked for their strain or bonding, and at other charges its own lowest and some with a bond opened. The perfect crystal was searched likewise, with 3 in DFT.", "known_errors": "This kind of calculation missed its small check against measurements. In Si, r²SCAN binds neutral O 44% and neutral B 90% more strongly than measured, and neutral Au 53% more weakly, though measurements average over sites. A weaker check of sites, mostly against images of nitride alloys, passed with 9 of 10: in eight cases in GaN, AlN and diamond (four from one experiment) r²SCAN puts the solute on the observed side of the core, as its size alone would, and in GaN it picks the dislocation that gathers more Al, but not the one that gathers more Mg. Binding energies in other hosts, and the charge levels, are unchecked. In 15 repeats, a cell with 1.8 times the atoms changed r²SCAN's binding by 0.025 eV (3%) on average, and by up to 0.08 eV (20%) for a charged dopant in GaAs. In 5, a longer line changed it by 0.016 eV (1%) on average. In 29 random cases, two searches from different seeds, one twice as wide and neither with exchanges of atoms, gave main values within 0.05 eV in 25. For a vacancy and an interstitial in SiC they differed by 0.6 and 0.7 eV (19 and 66%). In 6 cases the energy at some charge differed by over 0.1 eV, so the other charges and the levels are less sure. On 67 bindings in 14 semiconductors, r²SCAN in VASP differed by 0.024 eV (2%) on average, and at most by 0.18 eV (43%), for Cu in InP. That leaves out five in which VASP ended in another spin state, and those in which it gave no value. In 58 tests of r²SCAN, PBEsol and RPBE on small cells, these settings gave forces within 0.5% of those at 600 eV with the default cores.", "doubts": ["Some of these results are doubtful; see the notes after them."], "charge": {"at_the_core": -1, "in_the_perfect_crystal": -1}, "binding_energy_eV": {"r²SCAN": 1.21, "HSE06": 1.24, "dielectric-dependent r²SCAN hybrid": 1.23}, "agreement": "All find attraction. They span 0.03 eV, or 2% of their mean size.", "by_charge": {"+1": {"r²SCAN at the core": "leaves holes in a band", "r²SCAN in the perfect crystal": "leaves holes in a band"}, "0": {"r²SCAN at the core": "leaves holes in a band", "r²SCAN in the perfect crystal": "4 Si at 2.51–2.55 Å, 1.0 μB"}, "−1": {"r²SCAN at the core": "4 Si at 2.55–2.65 Å, 0.0 μB", "r²SCAN in the perfect crystal": "4 Si at 2.51–2.52 Å, 0.0 μB", "binding_eV": {"r²SCAN": 1.21, "HSE06": 1.24}}}, "charge_levels": {"about": "Transitions between the charges that count, in eV above the perfect crystal's valence edge, so with no shallow, hydrogen-like ones. HSE06 has only the charges that r²SCAN makes stable in or near its gap, at the core or in the crystal. The core's are given only within the window in which the clean core stays neutral, as judged by the clean array's bands and by opening a bond to trap two carriers.", "r²SCAN": {"crystal's_gap": 0.77, "in_the_perfect_crystal": {"0/−1": 0.07}, "window": [0.21, 0.34], "at_the_core": "none found", "binding_eV_with_the_Fermi_level_at_the_window's_ends": [1.21, 1.21]}, "HSE06": {"crystal's_gap": 1.15, "in_the_perfect_crystal": {"0/−1": 0.13}, "window": [0.23, 0.73], "at_the_core": "none found", "binding_eV_with_the_Fermi_level_at_the_window's_ends": [1.24, 1.24]}}, "by_place": {"about": "r²SCAN's binding at each unlike place that it relaxed, with the charge −1 there and in the perfect crystal.", "columns": ["x from the core's middle (Å)", "y", "the clean site's volume (% over the crystal's)", "nearest atoms", "binding (eV)"], "rows": [[-0.5, -3.6, 13.2, "4 Si at 2.55–2.65 Å", 1.21], [-0.5, -3.6, 15.1, "4 Si at 2.55–2.64 Å", 1.18], [1.8, -3.0, 10.2, "4 Si at 2.55–2.63 Å", 0.84], [-0.5, 0.3, 2.6, "4 Si at 2.46–2.67 Å", 0.16], [-9.8, 8.7, 0.2, "4 Si at 2.52–2.53 Å", 0.03, "between the dislocations"], [-2.1, 3.6, -9.1, "4 Si at 2.45–2.52 Å", -0.71]]}, "structures_in_r²SCAN": {"about": "Of the main states. Atoms are given in Å from the guest, with z along the line, and at the core y normal to {111}. The crystal's nearest neighbours are 2.36 Å apart. A Löwdin charge depends on its basis, and suits only a comparison of the two places.", "clean_core": {"period_ang": 7.7, "in_7.70_ang_of_line": {"rings_of_3_4_5_or_7_atoms": {"5": 5, "7": 6}, "atoms_without_their_four_usual_neighbours": {}}, "shortest_and_longest_bonds_ang": {"Si–Si": [2.28, 2.54]}, "least_and_greatest_bond_angle_deg": [91, 138]}, "at_the_core": {"ang_from_the_core's_middle": 3.7, "side": "away from the extra half-plane (stretched)", "clean_site's_Voronoi_volume_percent_over_the_crystal's": 13.2, "clean_site's_neighbours": {"Si": 4}, "electron's_potential_energy_at_the_clean_site_over_the_far_atoms'_eV": -0.55, "nearest_atoms": "4 Si at 2.55–2.65 Å", "ang_off_its_site": 0.09, "host_atoms_that_moved_over_0.3_bonds": 0, "Lowdin_charge_e": -0.04, "moment_added_to_the_cell_muB": 0.0, "charge_correction_eV": 0.06, "atoms": ["In 0.00 0.00 0.00", "Si -1.45 0.69 1.98", "Si -1.46 0.66 -2.06", "Si -0.05 -2.63 0.07", "Si 2.55 0.67 0.26", "Si -0.11 -0.05 -3.86", "Si -0.10 -0.05 3.88", "Si 3.54 -0.22 -1.69", "Si -2.00 2.97 1.67", "Si 1.08 -3.41 -1.83", "Si -3.64 -0.24 1.85", "Si 1.08 -3.42 2.02", "Si -2.31 -3.44 0.01", "Si -1.95 2.96 -2.18", "Si 3.55 -0.24 2.18", "Si -3.65 -0.25 -2.05"]}, "in_the_perfect_crystal": {"nearest_atoms": "4 Si at 2.51–2.52 Å", "ang_off_its_site": 0.0, "host_atoms_that_moved_over_0.3_bonds": 0, "Lowdin_charge_e": -0.07, "moment_added_to_the_cell_muB": 0.0, "charge_correction_eV": 0.06, "atoms": ["In 0.00 0.00 0.00", "Si 1.19 -0.84 2.05", "Si 1.19 -0.84 -2.05", "Si -2.37 -0.84 0.00", "Si 0.00 2.52 0.00", "Si 0.02 -0.01 3.88", "Si 0.02 -0.01 -3.88", "Si -3.38 -0.01 1.93", "Si -2.26 -3.17 0.00", "Si -3.38 -0.01 -1.93", "Si -1.11 3.19 1.93", "Si 2.23 3.19 0.00", "Si -1.11 3.19 -1.93", "Si 1.13 -3.17 1.96", "Si 1.13 -3.17 -1.96", "Si 3.37 -0.01 1.96", "Si 3.37 -0.01 -1.96"]}}, "notes_on_the_results": {"doubts": ["In r²SCAN the clean cell would itself take up charge at that Fermi level, so the neutral line isn't the true reference there."]}, "run_times": ["r²SCAN relaxation of the host alone in the dipole's cell, with a search for lower electronic states, in our DFT code (576 atoms): 521 s on 32 vCPUs (Intel Xeon).", "a search of a defect's sites and shapes, with the learned potential PET-MAD, 2 runs (576 atoms): 145 to 219 s each on 16 vCPUs (AMD EPYC, Intel Xeon).", "r²SCAN relaxation of the defect in the dipole's cell, with a search for lower electronic states, in our DFT code, 11 runs (576 atoms): 26 to 68 s each on one H100.", "relaxations with a learned potential, and not DFT, 6 runs (576 atoms): 3 to 11 s each on one shared H100.", "HSE06 single point of the defect in the dipole's cell, with a search for lower electronic states, in our DFT code (576 atoms): 53 s on one H100.", "HSE06 single point of the host alone in the dipole's cell, with a search for lower electronic states, in our DFT code (576 atoms): 46 s on one H200.", "r²SCAN relaxation of carriers that the clean core traps, in the dipole's cell, with a search for lower electronic states, in our DFT code, 2 runs (576 atoms): 480 to 506 s each on 32 vCPUs (AMD EPYC).", "dielectric-dependent r²SCAN hybrid single point of the defect in the dipole's cell, with a search for lower electronic states, in our DFT code (576 atoms): 62 s on one H100.", "dielectric-dependent r²SCAN hybrid single point of the host alone in the dipole's cell, with a search for lower electronic states, in our DFT code (576 atoms): 60 s on one H200.", "r²SCAN relaxation of the host alone in the perfect supercell, with a search for lower electronic states, in our DFT code (576 atoms): 321 s on 32 vCPUs (AMD EPYC).", "r²SCAN relaxation of the defect in the perfect supercell, with a search for lower electronic states, in our DFT code, 3 runs (576 atoms): 489 to 1,860 s each on 32 vCPUs (AMD EPYC).", "HSE06 single point of the defect in the perfect supercell, with a search for lower electronic states, in our DFT code (576 atoms): 55 s on one H200.", "HSE06 single point of the host alone in the perfect supercell, with a search for lower electronic states, in our DFT code (576 atoms): 47 s on one H100.", "HSE06 single point of the defect in the perfect supercell, with a search for lower electronic states, in our DFT code (576 atoms): 46 s on one H100.", "dielectric-dependent r²SCAN hybrid single point of the defect in the perfect supercell, with a search for lower electronic states, in our DFT code (576 atoms): 61 s on one H200.", "dielectric-dependent r²SCAN hybrid single point of the host alone in the perfect supercell, with a search for lower electronic states, in our DFT code (576 atoms): 56 s on one H200."]}